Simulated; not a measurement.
{"formula": "AcPdRuO6", "space_group": "P-31c", "property": "refractive index and optical absorption", "method": {"name": "r²SCAN by independent particles, moved to HSE06's gap, without excitons, local fields, phonons or spin–orbit coupling", "program": "dft", "known_error": "We have no test on magnets, and in our tests on 54 other crystals with direct gaps over 1.2 eV, it missed the refractive index measured below the gap by 3% on average."}, "notes": ["Spin–orbit coupling, which is left out, may change the gap and this spectrum.", "The onsets share the error of HSE06's gap. In our one test on a magnet of a 4d or 5d metal HSE06's gap was about 2 eV wider than the measured one, and in 44 magnetic insulators of 3d metals it missed by 0.7 eV on average.", "Coordinates of k are in the reciprocal axes of the conventional cell.", "The remaining notes are on the crystal's structure and ground state.", "The magnetic orders were compared without spin–orbit coupling, which is strong on Ru, and can change which is lowest.", "r²SCAN can choose the wrong magnetic order, or give one to a crystal that really has none."], "caution": "Some of these results are doubtful; see the notes after them.", "structure": {"cell": {"a": 5.214, "c": 10.753}, "sites": [["Pd", "2c", "1/3", "2/3", 0.25], ["Ac", "2b", 0, 0, 0], ["Ru", "2d", "2/3", "1/3", 0.25], ["O", "12i", 0.0068, 0.3745, 0.6488]], "relaxed_in": "r²SCAN", "starting_structure": "a calculated one from the Alexandria database"}, "values": {"refractive_index_at_long_wavelengths": 2.48, "electronic_permittivity": 6.13, "refractive_index_at_589_nm": 2.71, "refractive_index_at_589_nm_by_polarisation": {"across c": 2.76, "along c": 2.6}, "birefringence_at_long_wavelengths": 0.164, "birefringence_at_589_nm": 0.169, "abbe_number": null, "onset_of_direct_absorption_at_1_per_μm_eV": 2.52, "onset_above_band_gap_eV": 0.02, "onset_of_direct_absorption_at_10_per_μm_eV": 2.8, "direct_absorption_at_589_nm_per_μm": 0, "efficiency_of_an_ideal_solar_cell_0.5_μm_thick_by_direct_absorption_percent": 11.8}, "ground_state": {"method": "r²SCAN", "program": "dft", "energy_above_hull_meV_per_atom": 0, "magnetic_order": "antiferromagnetic"}, "notes_on_the_results": {"notes": ["Every transition is moved up by 1.31 eV, which makes the least direct gap 2.51 eV, as in HSE06. That is also its band gap.", "The transition across r²SCAN's least direct gap, at a point near k = (0.33, 0.33, 0.35), is weak: its Kane energy 2|p|²/m is 0.02 eV, as a mean over polarisations (0.02 across c and 0.00 along c). The first transition at that point whose mean Kane energy is 1 eV or more lies 2.79 eV higher.", "The polarisations' onsets lie close together: their spread, from where one reaches 1 per μm to where all do, is 0.01 eV.", "Up to 10 eV, the mean ε₂, smoothed by 0.1 eV, has peaks of 6.7 at 3.5 eV, 6.3 at 4.4 eV, 7.3 at 5.5 eV and 6.1 at 7.6 eV.", "The mean index rises by 0.3571 from 656 to 486 nm, for an Abbe number of 4.8, which doesn't count, since the crystal absorbs at or near those wavelengths.", "Sunlight (AM1.5G) offers 6.1 mA/cm² above the band gap of 2.51 eV, of which a film 500 nm thick on a mirror, with no reflection at its front, absorbs 5.8. With only the radiative loss of a perfect absorber with that gap, a film's efficiency would be 11.8%. That is as uncertain as the absorption near the edge.", "The shift exceeds the gap that it corrects, so the strength of the absorption near the edge is uncertain. Where that absorption is strong, the index is uncertain too, even at long wavelengths. In a magnet one shift for all transitions is crude, and those within an ion's own shell, which colour many such crystals, are missing.", "The remaining notes are on the crystal's structure and ground state.", "Without a U, the gap in r²SCAN of a compound with moments on an open d shell can be several times too narrow."]}, "run_times": {"this_property": ["HSE06 single point with band energies (18 atoms, 32 k-points, bands at 2 k-points, spin-polarised): 70 s on 32 vCPUs (AMD EPYC).", "r²SCAN single point with independent-particle optics, 2 runs (18 atoms, 196 k-points, spin-polarised): 70 s (1 k-point for the optics, 68 empty bands) and 16 min (99 empty bands, k·p interpolation between the k-points) on 16 vCPUs (Intel Xeon).", "Together these used 5.2 vCPU-hours."]}}